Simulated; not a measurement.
{"title": "Ir dissolved in CuAl₂", "series": ["Guests in CuAl₂, on the Al site", "Guests in CuAl₂, on the Cu site", "Ir in intermetallic compounds, on a host atom's site"], "method": "Plane-wave PAW DFT in our DFT code, in a neutral periodic cell of the ideal crystal, of fixed size, at 0 K, with no zero-point energy or spin–orbit coupling. The learned potential PET-MAD-S 1.6 proposed starting structures, and gives none of the values. r²SCAN relaxed them with quicker settings: a 2×2×2 k-mesh, a smearing of 0.2 eV, coarser grids, larger cores for a host's late metals, and plane waves that fade out around 390 eV. r²SCAN's energies are single points at those structures, on a 6×6×5 mesh (interpolated from a coarser one) with that cutoff at 570 eV and a search for lower electronic and magnetic states, and are extrapolated from a smearing of 0.1 eV to none. PBEsol, RPBE and optB86b-vdW gave single points on the coarse mesh, with spin only where r²SCAN has moments and with those structures stretched to each one's own lattice, and take r²SCAN's correction for the mesh.", "definitions": "A solution energy is that of putting one guest atom in the crystal, and is positive where that costs energy. The guest comes from face-centred cubic Ir. A removed host atom goes to a reservoir at either of two limits. Each is where the host meets that pure element (face-centred cubic Cu; face-centred cubic Al) or, if that comes first, where the other element's vacancies cost nothing. Each method has its own limits, which are named as in r²SCAN. These are outer bounds, which ignore antisites, the host's other compounds and any that the guest would form. A relaxation volume is by how much the defect would swell the crystal at a fixed shape (which the bulk modulus also assumes), from the cell's pressure. The strain energy is roughly what that swelling would take off the solution energy, and hasn't been taken off. A route's highest saddle includes the making of any vacancy, and so is its activation energy in equilibrium, along its easiest direction. Routes and sites that aren't listed aren't compared, and may be lower.", "known_errors": "These solution energies haven't been checked against measurements. In compounds, activation energies were on average 51% off the measured ones, and 9 of 10 were too high. That misses our mark for the values. In tests, a final mesh 1.6 times as dense moved 9 solution energies by 0.03 eV on average (0.9% of their size, and 0.06 eV at most). Cells of twice the size moved 15 solution energies by 0.05 eV on average (1.4% of their size, and 0.19 eV at most). VASP in our DFT code's place moved 9 solution energies by 0.01 eV on average (0.3% of their size, and 0.03 eV at most).", "doubts": ["Some of these results are doubtful; see the notes after them."], "host": {"name": "CuAl₂", "structure": "the θ phase", "space_group": "I4/mcm (140)", "r²SCAN lattice constants, Å": [6.001, 6.001, 4.801], "r²SCAN bulk modulus, GPa": 114, "supercell": "96 sites, at least 12 Å from their images", "formation energy, eV per atom": {"r²SCAN": -0.16, "PBEsol": -0.17, "RPBE": -0.15, "optB86b-vdW": -0.16}, "r²SCAN mean Bader charges, e": {"Cu": -2.1, "Al": 1.05}, "r²SCAN chemical potentials, in eV from the pure elements'": {"Cu-rich": {"Cu": 0.0, "Al": -0.24}, "Al-rich": {"Cu": -0.48, "Al": 0.0}}}, "sites": {"on the Cu site": {"solution energy, eV": {"against pure Cu": {"r²SCAN": -1.66, "PBEsol": -1.45, "RPBE": -1.55, "optB86b-vdW": -1.51}, "Cu-rich": {"r²SCAN": -1.66, "PBEsol": -1.45, "RPBE": -1.55, "optB86b-vdW": -1.51}, "Al-rich": {"r²SCAN": -2.15, "PBEsol": -1.98, "RPBE": -2.01, "optB86b-vdW": -1.99}}, "agreement": "r²SCAN, PBEsol, RPBE and optB86b-vdW put its value against pure Cu from -1.66 to -1.45 eV, a spread of 13% of r²SCAN's value.", "in r²SCAN": {"guest's nearest atoms' distances, Å": {"Cu": [2.51, 2.51], "Al": [2.55, 2.55, 2.55, 2.55, 2.55, 2.55, 2.55, 2.55]}, "guest's Bader charge, e": -4.46, "guest's Bader volume, Å³": 33.3, "guest's moment, μB": 0.0, "relaxation volume, Å³": 4.5, "those distances in the perfect crystal, Å": {"Cu": [2.4, 2.4], "Al": [2.56, 2.56, 2.56, 2.56, 2.56, 2.56, 2.56, 2.56]}, "guest's distance from the site, Å": 0.0, "largest move of a host atom, Å": 0.11, "strain energy of the fixed cell, eV": 0.01, "atoms around the guest (x y z from it, Å)": "Cu 0.00 0.00 2.51; Cu 0.00 0.00 -2.51; Al -0.95 -2.04 -1.20; Al 2.05 -0.93 -1.21; Al -2.04 0.93 -1.21; Al 0.93 -2.04 1.21; Al -2.04 -0.95 1.20; Al 0.95 2.04 -1.20; Al 2.04 0.95 1.20; Al -0.93 2.05 1.20"}}, "on the Al site": {"solution energy, eV": {"against pure Al": {"r²SCAN": -0.46, "PBEsol": -0.19, "RPBE": -0.2, "optB86b-vdW": -0.18}, "Cu-rich": {"r²SCAN": -0.71, "PBEsol": -0.46, "RPBE": -0.43, "optB86b-vdW": -0.42}, "Al-rich": {"r²SCAN": -0.46, "PBEsol": -0.19, "RPBE": -0.2, "optB86b-vdW": -0.18}}, "agreement": "r²SCAN, PBEsol, RPBE and optB86b-vdW put its value against pure Al from -0.46 to -0.18 eV, a spread of 61% of r²SCAN's value.", "in r²SCAN": {"guest's nearest atoms' distances, Å": {"Al": [2.47, 2.74, 2.74, 2.89, 2.89, 2.89, 2.89, 3.07, 3.07], "Cu": [2.71, 2.71, 2.71, 2.71]}, "guest's Bader charge, e": -2.24, "guest's Bader volume, Å³": 26.2, "guest's moment, μB": 0.0, "relaxation volume, Å³": -4.9, "those distances in the perfect crystal, Å": {"Cu": [2.56, 2.56, 2.56, 2.56], "Al": [2.7, 2.85, 2.85, 3.07, 3.07, 3.07, 3.07, 3.19, 3.19, 3.19, 3.19]}, "guest's distance from the site, Å": 0.24, "largest move of a host atom, Å": 0.25, "strain energy of the fixed cell, eV": 0.01, "atoms around the guest (x y z from it, Å)": "Al -1.75 1.75 0.00; Cu 2.29 0.84 -1.19; Cu -0.84 -2.29 -1.19; Cu -0.84 -2.29 1.19; Cu 2.29 0.84 1.19; Al 1.15 -1.15 -2.20; Al 1.15 -1.15 2.20; Al -1.70 -0.19 -2.33; Al 0.19 1.70 -2.33; Al -1.70 -0.19 2.33; Al 0.19 1.70 2.33; Al -2.81 -1.24 0.00; Al 1.24 2.81 0.00; Al 1.25 -3.16 0.00; Al 3.16 -1.24 0.00"}}}, "compared": {"Cu-rich": {"lowest of these sites": {"r²SCAN": "Cu site", "PBEsol": "Cu site", "RPBE": "Cu site", "optB86b-vdW": "Cu site"}, "each route's highest saddle over the guest on its lowest site, eV": {"by Al vacancies": {"r²SCAN": 2.95, "PBEsol": 3.02, "RPBE": 2.81, "optB86b-vdW": 2.93}}}, "Al-rich": {"lowest of these sites": {"r²SCAN": "Cu site", "PBEsol": "Cu site", "RPBE": "Cu site", "optB86b-vdW": "Cu site"}, "each route's highest saddle over the guest on its lowest site, eV": {"by Al vacancies": {"r²SCAN": 3.92, "PBEsol": 4.07, "RPBE": 3.73, "optB86b-vdW": 3.89}}}}, "notes_on_the_results": {"doubts": ["The route by Al vacancies has doubts, which its own record lists."]}, "run_times": ["r²SCAN relaxation of the perfect supercell, in our DFT code (96 atoms): 31 s on 16 vCPUs (AMD EPYC).", "r²SCAN single points at the full cutoff, on the fine mesh with a search for lower electronic states, and on the coarse mesh, in our DFT code, 3 runs (96 atoms): 531 to 1,307 s each on 16 vCPUs (AMD EPYC, Intel Xeon).", "single points in PBEsol, RPBE, optB86b-vdW, in our DFT code, 3 runs (96 atoms): 118 to 126 s each on 8 vCPUs (AMD EPYC, Intel Xeon).", "relaxations of a reference crystal or molecule in each functional, in our DFT code, 8 runs (1 to 6 atoms): 6 to 212 s each on 8 vCPUs (AMD EPYC).", "a search for single sites' forms with the learned potential PET-MAD-S 1.6, which only proposes structures, 2 runs (96 atoms): 64 to 65 s each on 4 vCPUs (Intel Xeon).", "r²SCAN relaxations of one site, in our DFT code, 2 runs (96 atoms): 125 to 851 s each on 8 vCPUs (AMD EPYC, Intel Xeon)."]}